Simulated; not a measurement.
{"formula": "AuScAs2O7", "space_group": "C2", "property": "orbital make-up of the electronic states", "method": {"name": "r²SCAN, with Löwdin's projections of the states", "program": "our DFT code", "known_error": "In our tests on 61 crystals, our DFT code and VASP agreed within 0.05 eV on a centre and 1 point on a share nine times in ten, but another choice of orbitals often changes a share by 10 to 60% of itself, and typically moves a centre by 0.1 eV, or by 0.3 for an early metal's d and 0.7 for a metal's p."}, "notes": ["Our DFT code projects the states on free atoms' orbitals, made orthogonal by Löwdin's method, and our own script averages over energy, so counts and shares are approximate.", "A shell's centre is the mean energy of the middle 80% of its filled states, over all its element's atoms, and its marks are the means around their 10% and 90% points. Its count includes its share of the bonds, so a formally empty shell has one too.", "What a shell has below the lowest energy that is counted, as in the 2s bands of N, O and F, is left out, so its count can be short.", "Energies are from the valence-band top, and states are counted down to −12 eV, or −17 for As 4s. A shell may have gaps between its marks, so its centre is a mean and needn't be a level. Weight in a distant band can pull a mark far out, and the centre too.", "The shares of the highest filled and the lowest empty state are means over any states that are degenerate with them. Those within 0.3 eV can differ, since a flatter band nearby can outweigh that state.", "The d shell of Sc is wide enough to take in part of the neighbours' states, so its weight in the filled states can be too high.", "These states are calculated without spin–orbit coupling, which would split Au 5d.", "The remaining notes are on the crystal's structure and ground state.", "In our tests on compounds of Rh, Ir, Pd, Pt or Au with oxygen or a halogen, the gap in r²SCAN was typically 30 to 50% narrower than HSE06's, which may itself be too wide.", "With spin–orbit coupling a gap in r²SCAN is usually too narrow, so it needn't be nearer the real one than the gap without."], "caution": "Some of these results are doubtful; see the notes after them.", "structure": {"cell": {"a": 7.041, "b": 8.383, "c": 5.055, "beta": 101.44}, "sites": [["Au", "2a", 0, 0, 0], ["Sc", "2a", 0, 0.5478, 0], ["As", "4c", 0.2157, 0.2144, 0.4273], ["O", "2b", 0, 0.1367, 0.5], ["O", "4c", 0.1284, 0.7264, 0.2795], ["O", "4c", 0.1634, 0.3809, 0.2514], ["O", "4c", 0.2217, 0.5634, 0.7671]], "relaxed_in": "r²SCAN", "starting_structure": "a calculated one from the Open Quantum Materials Database"}, "values": {"filled_shells": {"Au 5d": {"electrons_per_atom": 9.7, "centre_eV": -1.26, "lower_mark_eV": -4.1, "upper_mark_eV": -0.3}, "Sc 3d": {"electrons_per_atom": 1.1, "centre_eV": -4.59, "lower_mark_eV": -7.6, "upper_mark_eV": -2.4}, "As 4s": {"electrons_per_atom": 0.5, "centre_eV": -10.23, "lower_mark_eV": -11.4, "upper_mark_eV": -8.3}, "As 4p": {"electrons_per_atom": 1.2, "centre_eV": -6.38, "lower_mark_eV": -8.4, "upper_mark_eV": -3.8}, "O 2p": {"electrons_per_atom": 5.0, "centre_eV": -4.09, "lower_mark_eV": -7.5, "upper_mark_eV": -2.0}}, "shares_within_0.3_eV_of_the_valence_band_top_percent": {"Au 5d": 59, "O 2p": 25, "As 4p": 1, "the rest": 15}, "shares_within_0.3_eV_of_the_conduction_band_bottom_percent": {"O 2p": 19, "As 4s": 17, "Au 5d": 11, "Sc 3d": 1, "As 4p": 1, "the rest": 51}, "shares_of_the_highest_filled_state_percent": {"Au 5d": 57, "O 2p": 28, "the rest": 14}, "shares_of_the_lowest_empty_state_percent": {"O 2p": 17, "As 4s": 16, "Au 5d": 12, "Sc 3d": 1, "the rest": 53}}, "ground_state": {"method": "r²SCAN", "program": "our DFT code", "energy_above_hull_meV_per_atom": 104, "magnetic_order": "none"}, "notes_on_the_results": {"notes": ["The rest of the states lies in shells that aren't named, such as most elements' outer s, or in no orbital, as between the atoms. At the conduction-band bottom it is so large that the named shells are a poor description. Most metals' empty p shells aren't projected on, so their neighbours' counts and shares take in part of that weight.", "The remaining notes are on the crystal's structure and ground state.", "The crystal's relaxation moved far from the starting structure."]}, "run_times": {"this_property": ["Our DFT code, r²SCAN single point with density of states (11 atoms, 5×5×5 k-mesh, 11×11×11 k-mesh for the density of states): 28 s on 16 vCPUs (AMD EPYC)."]}}